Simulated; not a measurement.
{"formula": "Sr2PtHfO6", "space_group": "C2/m", "property": "Seebeck coefficient against doping and temperature", "of": {"carriers": "holes"}, "method": {"name": "Boltzmann equation at a constant relaxation time, on HSE06's bands with spin–orbit coupling, as our own script fitted them to its levels and r²SCAN's", "program": "The DFT code and BoltzTraP2 26.3.1", "known_error": "In our only tests with gaps over 1 eV in r²SCAN, on three oxides and TiCoSb, whose gaps reach 2.2 eV, it fell short of all 14 measured coefficients, typically by a third."}, "notes": ["BoltzTraP2 interpolated the bands from 615 k-points that symmetry leaves distinct, and misses further points near the edges by about 1 meV.", "Each mass is that of one parabolic band with as many holes and the same conductivity or Seebeck coefficient.", "The values without an axis are for grains of all orientations side by side. In so low a symmetry the axes are the conductivity's principal ones, which are found anew at each doping and temperature.", "While one sign of carrier conducts, the coefficient depends on how the relaxation time changes with energy, and not on its length. The second set of values has scattering in proportion to the density of states, which in doped crystals missed measurements by more, nearly always falling short, and sometimes had the wrong sign.", "Doping only moves the Fermi level in the static crystal's bands, which is crude at 10²¹ per cm³. Phonon drag and polarons are left out, and whether the crystal can be so doped or so heated isn't calculated.", "The remaining notes are on the crystal's structure and ground state.", "In our tests on compounds of Rh, Ir, Pd, Pt or Au with oxygen or a halogen, the gap in r²SCAN was typically 30 to 50% narrower than HSE06's, which may itself be too wide."], "caution": "Some of these results are doubtful; see the notes after them.", "values": {"net_doping_per_cm3": [1e+18, 1e+19, 1e+20, 1e+21], "seebeck_coefficient_microvolt_per_K": {"300 K": [732, 534, 337, 152], "600 K": [800, 602, 404, 207], "900 K": [828, 630, 431, 232]}, "seebeck_coefficient_with_scattering_by_density_of_states_microvolt_per_K": {"300 K": [677, 480, 285, 118], "600 K": [780, 582, 385, 198], "900 K": [828, 630, 432, 239]}, "seebeck_coefficient_by_axis_microvolt_per_K": {"best conducting": {"300 K": [728, 530, 333, 147], "600 K": [796, 598, 400, 203], "900 K": [825, 627, 429, 230]}, "second": {"300 K": [730, 532, 335, 150], "600 K": [797, 599, 401, 204], "900 K": [825, 627, 428, 229]}, "third": {"300 K": [740, 541, 344, 159], "600 K": [808, 610, 411, 214], "900 K": [834, 636, 437, 238]}}, "conductivity_over_relaxation_time_1e18_per_ohm_m_s": {"300 K": [0.0089, 0.089, 0.88, 8.4], "600 K": [0.0077, 0.077, 0.76, 7.3], "900 K": [0.0068, 0.068, 0.68, 6.6]}, "conductivity_over_relaxation_time_by_axis_1e18_per_ohm_m_s": {"best conducting": {"300 K": [0.0097, 0.097, 0.97, 9.0], "600 K": [0.0081, 0.081, 0.81, 7.7], "900 K": [0.0071, 0.071, 0.71, 6.8]}, "second": {"300 K": [0.0093, 0.093, 0.92, 8.6], "600 K": [0.0079, 0.078, 0.78, 7.5], "900 K": [0.0069, 0.069, 0.68, 6.6]}, "third": {"300 K": [0.0076, 0.076, 0.76, 7.5], "600 K": [0.007, 0.07, 0.7, 6.9], "900 K": [0.0064, 0.064, 0.64, 6.3]}}, "fermi_level_below_the_valence_band_top_eV": {"300 K": [-0.15, -0.1, -0.03, 0.04], "600 K": [-0.37, -0.25, -0.13, 0.01], "900 K": [-0.59, -0.41, -0.23, -0.04]}, "conductivity_mass_in_electron_masses": {"300 K": [3.2, 3.2, 3.2, 3.4], "600 K": [3.7, 3.7, 3.7, 3.8], "900 K": [4.1, 4.1, 4.2, 4.3]}, "seebeck_mass_in_electron_masses": {"300 K": [6.3, 6.3, 6.3, 6.2], "600 K": [5.4, 5.4, 5.4, 5.1], "900 K": [4.4, 4.4, 4.4, 4.2]}, "highest_power_factor_over_relaxation_time_1e10_W_per_m_K2_s": {"300 K": 19, "600 K": 31, "900 K": 35}, "doping_at_that_power_factor_per_cm3": {"300 K": 9e+20, "600 K": 1e+21, "900 K": 1e+21}, "seebeck_coefficient_at_that_power_factor_microvolt_per_K": {"300 K": 157, "600 K": 207, "900 K": 232}, "gap_of_these_bands_eV": 3.44}, "structure": {"cell": {"a": 9.821, "b": 5.658, "c": 5.724, "beta": 125.46}, "sites": [["Sr", "4i", 0.2515, 0, 0.7564], ["Pt", "2a", 0, 0, 0], ["Hf", "2d", 0, 0.5, 0.5], ["O", "4i", 0.247, 0, 0.3093], ["O", "8j", 0.0334, 0.247, 0.7862]], "relaxed_in": "r²SCAN", "starting_structure": "a calculated one, made by putting other elements into a structure from the Materials Project or the Crystallography Open Database and relaxing it with the learned potential PET-OMat"}, "ground_state": {"method": "r²SCAN", "program": "dft", "energy_above_hull_meV_per_atom": 0, "magnetic_order": "none"}, "notes_on_the_results": {"notes": ["The bands are r²SCAN's, corrected by a fit to HSE06's own levels at 51 k-points. Near the edges the fit misses a point that is left out of it by about 1 meV, on average.", "The bands have a gap of 3.44 eV, against a gap of 2.11 eV in r²SCAN with spin–orbit coupling.", "Within 0.3 eV of their top, the valence bands have maxima at the zone-boundary point k = (0.5, 0.5, −0.5) (2 valleys) and at the zone-boundary point k = (1, 0, 0) (one valley, 0.01 eV lower). Here k is in the reciprocal axes of the conventional cell. Valleys with a barrier of under 15 meV between them count as one.", "The highest power factor is sought among the dopings of 10¹⁷ to 10²¹ per cm³ that give the coefficient the carriers' own sign, and leave the Fermi level within 0.5 eV of the gap. At 600 and 900 K it is still rising at one of those limits."]}, "run_times": {"this_property": ["r²SCAN+SOC single point with band energies, 9 runs (10 atoms, 4×4×4 k-mesh): from 6 s (bands at 7 k-points) to 23 s (bands at 130 k-points) on 16 vCPUs, summing to 2.5 min.", "Gaussian-process model of a hybrid's correction to the bands, 3 runs: 2 to 3 s each on 4 vCPUs (AMD EPYC), summing to 7 s.", "HSE06+SOC single point with band energies, 2 runs (10 atoms, 3×3×3 k-mesh, light settings): 23 s (bands at 18 k-points) and 42 s (bands at 23 k-points) on 16 vCPUs.", "BoltzTraP2, band interpolation and Boltzmann transport (10 atoms, 5 bands, 615 irreducible k-points): 7 s on 4 vCPUs (AMD EPYC).", "BoltzTraP2, band interpolation and search for valleys (10 atoms, 5 bands, 615 irreducible k-points): 6 s on 4 vCPUs (AMD EPYC).", "Together these used 59 vCPU-minutes."]}}